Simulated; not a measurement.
{"material": "amorphous SiO₂/largely crystalline HfO₂ with an oxide layer of 75% Eu and 25% Pr", "family": "dipole layers between amorphous silica and largely crystalline hafnia", "design": {"dopant": "Eu", "codopant": "Pr", "share": 25}, "added_cations_1e14_per_cm2": {"Eu": 5.44, "Pr": 1.81}, "method": "Learned potentials made this structure. NEP89 quenched the two films, and PET-MAD relaxed them, and then, with every mass set to 25 u, melted the middle of the stack at 5000 K, held it at 3200 K for 4.5 ps, cooled it to 1400 K in 9 ps and then to 100 K, and relaxed it. r²SCAN in VASP at 420 eV (PAW, Γ point, dipole correction) then relaxed it for up to 12 steps, towards 0.12 eV/Å. Atoms tagged 0 stayed where the potentials put them, and those tagged 2 moved as one body. A threshold shift is the vacuum step of a blank, which is the same stack with a layer of HfO₂, less this stack's. The learned potential is poor for open 4f shells, so it melted Y in place of Eu, and only the DFT relaxation tells the two apart. There Eu is trivalent, with its 4f electrons held in the core, so their levels are left out of the gap. The learned potential is poor for open 4f shells, so it melted La in place of Pr, and only the DFT relaxation tells the two apart. There Pr is trivalent, with its 4f electrons held in the core, so their levels are left out of the gap. Our DFT code has no PAW file of Eu, Gd or Yb with 4f in the core, so VASP calculated these cells. The undoped ones are our DFT code's.", "check_against_measurements": "This method missed its check: for six elements, differences between mean shifts were 0.32 V off, where 0.25 was allowed and predicting no change gives 0.44. That supports a large change's direction, and not its size. The other quantities are unchecked. No measured shift was compared for Eu. No measured shift was compared for Pr.", "limits": "There is no silicon channel, gate metal or fixed charge, and the layer was put at the interface by hand. The potentials have no explicit long-range electrostatics. PET-MAD's energies favour large dipoles more than r²SCAN's do, so it probably exaggerates differences between layers. The slab's free faces can set its gap. The melt's height is fixed by an assumed volume for each oxide, which the added thickness mostly repeats.", "note": "This is one small glass. Its step scatters from glass to glass by 0.6 to 1.2 V, depending on the layer, so only the mean of many is a prediction. A state's shares are of its weight inside VASP's PAW spheres, and another division would give other shares.", "caution": "Some of these results are doubtful; see the notes after them.", "zero_of_the_shifts": "The blank only adds HfO₂ to HfO₂, which should shift nothing, yet its vacuum step lies 0.26 ± 0.05 V from that of the stack with no layer, for an unknown cause. So the zero of these shifts is unsure by about that much, and those from the blank were mostly more negative than the measured ones.", "threshold_shift_of_all_cells_V": {"mean": -0.383, "standard_error": 0.066, "cells": 128, "mean_from_the_stack_with_no_layer": -0.118}, "r2SCAN": {"vacuum_step_hafnia_less_silica_eV": -0.851, "slab_gap_eV": 4.337, "highest_filled_state_shares": {"O": 0.82, "Si": 0.0, "Hf": 0.0, "Pr": 0.0, "Eu": 0.17}, "lowest_empty_state_shares": {"O": 0.15, "Si": 0.0, "Hf": 0.68, "Pr": 0.06, "Eu": 0.11}, "threshold_shift_V": -0.757, "largest_force_left_eV_per_angstrom": 0.234, "dopants": {"Eu": {"effective_coordination_number": 5.44, "oxygen_bond_angstrom": 2.324, "share_of_its_oxygens_on_Si": 0.54, "share_of_its_oxygens_on_Hf": 0.5}, "Pr": {"effective_coordination_number": 4.06, "oxygen_bond_angstrom": 2.374, "share_of_its_oxygens_on_Si": 0.44, "share_of_its_oxygens_on_Hf": 0.67}}, "Si_O_Si_bridges": 40, "oxygens_on_one_Si": 16, "O_O_bonds": 0}, "structure_from_the_learned_potentials": {"cell_angstrom": [10.5, 10.5, 29.0], "elements": "O O O Si O Si O Si O O O Si Si O Si O Si O O Si O O O Si Si O O O Si Si O Si O Si O Si O Si O Si O O Si O Si O O O O Si O O O O O O O O O O Si O Si O Si O O O O O Si O Hf Hf O Hf O O O O O O Hf O Hf Hf O Hf O Hf O O O O O Hf Hf Hf O O Hf O Hf O O O O Hf Hf O O O Hf O O O Hf O O Hf O O O Hf O O O O O O Hf O Hf O O O Hf O O Hf O O Hf O O O Pr O Eu O Pr O Eu Eu O O Eu O O O Eu Eu O O", "tags": "11101001101000111110100100000011100101010110010010110101001111001000111022211212212212111122111211121212112121212212112221222121211121221212122111111111111111111111", "positions_angstrom": [[2.946, 5.657, 9.922], [4.221, 3.59, 19.796], [4.614, 0.261, 9.767], [3.048, 6.274, 8.4], [5.841, 6.103, 9.927], [3.704, 4.766, 5.935], [3.866, 1.414, 7.445], [9.705, 3.095, 15.446], [8.402, 4.05, 15.557], [5.513, 8.206, 5.32], [6.596, 4.702, 12.106], [8.765, 9.824, 6.253], [5.03, 0.634, 8.262], [2.208, 0.648, 5.496], [3.429, 10.46, 10.858], [5.754, 0.33, 13.144], [5.703, 7.354, 8.932], [7.834, 10.134, 11.224], [8.609, 1.591, 9.765], [8.962, 6.721, 6.444], [5.122, 8.544, 14.256], [8.94, 5.704, 7.723], [10.147, 10.12, 5.408], [4.547, 8.865, 15.725], [7.987, 1.631, 8.239], [7.657, 6.452, 5.473], [0.04, 3.918, 8.881], [5.44, 9.821, 7.37], [5.764, 9.775, 5.763], [8.961, 4.293, 8.52], [3.887, 9.32, 11.923], [7.424, 8.562, 11.075], [0.805, 1.47, 9.066], [3.611, 1.467, 5.845], [2.461, 5.691, 5.332], [5.234, 9.322, 12.847], [8.666, 0.412, 7.442], [9.198, 0.395, 10.734], [1.766, 6.825, 7.578], [0.937, 10.364, 9.041], [6.324, 6.992, 7.517], [7.896, 4.389, 9.85], [3.417, 4.21, 10.554], [6.371, 1.542, 8.312], [6.106, 6.777, 5.912], [8.716, 7.713, 11.6], [8.414, 3.063, 7.59], [5.112, 5.533, 5.509], [3.192, 1.272, 11.767], [1.471, 6.856, 5.969], [6.755, 8.418, 9.587], [2.176, 9.921, 9.988], [4.819, 0.511, 5.168], [3.214, 3.994, 12.155], [8.879, 8.308, 6.849], [10.243, 3.158, 13.886], [3.632, 4.993, 7.555], [3.628, 3.132, 5.522], [2.985, 9.176, 15.449], [0.366, 3.19, 11.268], [9.08, 7.672, 13.265], [6.211, 8.299, 12.078], [1.202, 9.896, 5.915], [1.726, 8.403, 5.435], [6.367, 4.729, 10.53], [1.096, 9.805, 7.519], [4.09, 7.516, 8.598], [7.354, 10.024, 5.436], [5.031, 3.741, 10.323], [2.513, 3.172, 9.705], [0.918, 2.925, 9.774], [10.402, 6.494, 5.702], [4.037, 9.244, 23.398], [9.294, 9.239, 23.41], [5.184, 0.491, 23.832], [5.694, 0.544, 18.328], [1.637, 1.822, 17.903], [0.257, 2.239, 22.013], [9.344, 7.748, 19.506], [5.509, 5.742, 22.013], [5.18, 3.993, 23.827], [6.773, 9.286, 18.231], [4.033, 5.74, 23.397], [8.04, 2.239, 21.827], [8.26, 2.348, 19.626], [1.375, 0.491, 22.295], [6.959, 4.031, 19.905], [2.684, 9.326, 19.724], [3.281, 2.452, 14.475], [8.435, 5.781, 19.59], [0.26, 9.24, 22.015], [8.035, 5.742, 21.826], [1.647, 0.54, 20.279], [9.338, 0.194, 19.093], [1.567, 7.503, 19.967], [1.37, 7.489, 22.291], [5.487, 3.772, 18.223], [2.88, 2.098, 19.589], [6.918, 7.43, 20.198], [2.744, 0.495, 23.771], [0.44, 3.904, 18.372], [10.437, 7.485, 23.825], [5.793, 7.417, 18.454], [5.179, 7.491, 23.829], [9.445, 4.024, 19.923], [6.9, 0.574, 20.163], [7.998, 0.491, 23.789], [8.116, 9.311, 19.759], [4.034, 2.24, 23.4], [4.125, 7.977, 19.362], [2.782, 5.737, 21.808], [4.294, 2.09, 17.743], [1.371, 3.989, 22.293], [2.788, 9.251, 21.81], [4.963, 5.662, 18.622], [5.515, 9.244, 22.018], [0.405, 7.672, 18.161], [7.316, 2.47, 13.17], [2.74, 3.992, 23.766], [9.292, 2.236, 23.41], [0.255, 5.738, 22.01], [1.415, 7.087, 16.42], [7.994, 7.491, 23.783], [6.625, 3.991, 22.309], [10.436, 3.988, 23.828], [9.602, 2.403, 18.08], [2.787, 2.238, 21.809], [5.153, 4.475, 16.26], [2.74, 7.493, 23.76], [9.994, 8.991, 16.793], [10.456, 0.624, 17.363], [1.602, 3.773, 20.093], [9.289, 5.737, 23.409], [0.524, 3.698, 16.236], [7.994, 3.99, 23.783], [8.044, 9.248, 21.827], [0.956, 8.748, 15.354], [10.441, 0.488, 23.83], [1.556, 9.48, 18.081], [6.629, 0.492, 22.312], [4.122, 0.32, 19.539], [5.514, 2.241, 22.019], [6.624, 7.492, 22.31], [1.05, 0.31, 15.566], [6.869, 2.171, 18.105], [8.679, 6.133, 13.676], [2.785, 4.997, 15.822], [9.28, 1.492, 15.689], [3.147, 5.665, 19.68], [9.855, 0.834, 12.144], [7.037, 5.774, 15.515], [2.311, 4.814, 17.841], [5.06, 2.493, 12.816], [3.045, 1.059, 16.126], [7.401, 6.102, 17.856], [10.082, 9.875, 9.807], [8.202, 0.556, 13.702], [4.98, 10.273, 16.478], [5.045, 7.555, 16.528], [0.153, 7.99, 13.695], [1.562, 2.332, 12.875], [8.701, 4.042, 12.549], [10.136, 5.753, 18.259], [8.246, 8.864, 13.984]]}, "structure_after_r2SCAN": {"cell_angstrom": [10.5, 10.5, 29.0], "elements": "O O O Si O Si O Si O O O Si Si O Si O Si O O Si O O O Si Si O O O Si Si O Si O Si O Si O Si O Si O O Si O Si O O O O Si O O O O O O O O O O Si O Si O Si O O O O O Si O Hf Hf O Hf O O O O O O Hf O Hf Hf O Hf O Hf O O O O O Hf Hf Hf O O Hf O Hf O O O O Hf Hf O O O Hf O O O Hf O O Hf O O O Hf O O O O O O Hf O Hf O O O Hf O O Hf O O Hf O O O Pr O Eu O Pr O Eu Eu O O Eu O O O Eu Eu O O", "tags": "11101001101000111110100100000011100101010110010010110101001111001000111022211212212212111122111211121212112121212212112221222121211121221212122111111111111111111111", "positions_angstrom": [[2.912, 5.652, 9.907], [4.101, 3.086, 19.478], [4.597, 0.208, 9.742], [3.048, 6.274, 8.4], [5.922, 6.154, 9.952], [3.704, 4.766, 5.935], [3.866, 1.414, 7.445], [9.44, 2.711, 15.324], [8.145, 3.639, 15.494], [5.513, 8.206, 5.32], [6.436, 4.503, 12.029], [8.765, 9.824, 6.253], [5.03, 0.634, 8.262], [2.208, 0.648, 5.496], [3.412, 10.371, 10.812], [5.608, 0.07, 13.226], [5.693, 7.359, 8.917], [7.82, 10.001, 11.189], [8.58, 1.537, 9.782], [8.962, 6.721, 6.444], [5.006, 8.136, 14.038], [8.94, 5.704, 7.723], [10.147, 10.12, 5.408], [4.358, 8.359, 15.486], [7.987, 1.631, 8.239], [7.657, 6.452, 5.473], [0.04, 3.918, 8.881], [5.44, 9.821, 7.37], [5.764, 9.775, 5.763], [8.961, 4.293, 8.52], [3.811, 9.159, 11.811], [7.396, 8.442, 10.96], [0.764, 1.438, 9.056], [3.611, 1.467, 5.845], [2.461, 5.691, 5.332], [5.136, 9.094, 12.755], [8.666, 0.412, 7.442], [9.153, 0.267, 10.661], [1.766, 6.825, 7.578], [0.902, 10.334, 9.023], [6.324, 6.992, 7.517], [7.877, 4.355, 9.826], [3.445, 4.197, 10.493], [6.371, 1.542, 8.312], [6.106, 6.777, 5.912], [8.631, 7.488, 11.414], [8.414, 3.063, 7.59], [5.112, 5.533, 5.509], [3.164, 1.158, 11.748], [1.471, 6.856, 5.969], [6.741, 8.468, 9.474], [2.119, 9.884, 9.975], [4.819, 0.511, 5.168], [3.404, 3.981, 12.089], [8.879, 8.308, 6.849], [9.942, 2.779, 13.763], [3.632, 4.993, 7.555], [3.628, 3.132, 5.522], [2.803, 8.65, 15.163], [0.341, 3.034, 11.26], [8.978, 7.336, 13.07], [6.163, 8.19, 11.925], [1.202, 9.896, 5.915], [1.726, 8.403, 5.435], [6.301, 4.691, 10.454], [1.096, 9.805, 7.519], [4.09, 7.516, 8.598], [7.354, 10.024, 5.436], [5.0, 3.791, 10.001], [2.494, 3.154, 9.69], [0.914, 2.892, 9.758], [10.402, 6.494, 5.702], [3.854, 8.734, 23.078], [9.111, 8.73, 23.09], [5.001, -0.019, 23.512], [5.529, 0.036, 18.07], [1.47, 1.315, 17.64], [0.074, 1.729, 21.694], [9.155, 7.247, 19.243], [5.326, 5.233, 21.693], [4.997, 3.484, 23.508], [6.59, 8.777, 17.943], [3.85, 5.231, 23.078], [7.857, 1.73, 21.508], [8.072, 1.878, 19.341], [1.192, -0.019, 21.976], [6.782, 3.55, 19.542], [2.515, 8.837, 19.408], [2.893, 2.216, 14.422], [8.266, 5.3, 19.288], [0.077, 8.731, 21.695], [7.852, 5.233, 21.507], [1.477, 0.036, 19.968], [9.168, -0.35, 18.799], [1.378, 7.056, 19.661], [1.186, 6.98, 21.972], [5.323, 3.252, 17.879], [2.723, 1.617, 19.313], [6.724, 6.918, 19.893], [2.56, -0.014, 23.451], [0.273, 3.425, 18.141], [10.254, 6.976, 23.506], [5.627, 6.92, 18.155], [4.996, 6.982, 23.509], [9.247, 3.548, 19.66], [6.721, 0.064, 19.862], [7.815, -0.018, 23.469], [7.935, 8.801, 19.456], [3.851, 1.731, 23.08], [3.955, 7.478, 19.049], [2.6, 5.228, 21.489], [4.155, 1.593, 17.467], [1.188, 3.479, 21.973], [2.605, 8.742, 21.491], [4.821, 5.142, 18.18], [5.332, 8.734, 21.699], [0.204, 7.203, 17.896], [7.196, 2.189, 12.908], [2.557, 3.483, 23.447], [9.108, 1.727, 23.09], [0.072, 5.228, 21.69], [1.201, 6.6, 16.177], [7.811, 6.982, 23.464], [6.442, 3.482, 21.99], [10.254, 3.478, 23.508], [9.471, 1.888, 17.897], [2.604, 1.729, 21.49], [5.003, 3.917, 15.791], [2.558, 6.983, 23.441], [9.813, 8.518, 16.555], [10.288, 0.133, 17.137], [1.441, 3.262, 19.829], [9.106, 5.228, 23.089], [0.287, 3.273, 16.054], [7.81, 3.481, 23.464], [7.86, 8.739, 21.508], [0.789, 8.271, 15.131], [10.258, -0.022, 23.511], [1.422, 9.011, 17.74], [6.446, -0.017, 21.993], [3.941, -0.169, 19.25], [5.331, 1.732, 21.7], [6.441, 6.982, 21.99], [0.815, -0.154, 15.246], [6.708, 1.65, 17.809], [8.52, 5.814, 13.468], [2.558, 4.467, 15.486], [9.072, 1.094, 15.561], [3.011, 5.192, 19.342], [9.869, 0.585, 12.066], [6.825, 5.389, 15.237], [2.167, 4.187, 17.566], [4.926, 2.402, 12.891], [2.842, 0.566, 15.917], [7.265, 5.695, 17.546], [10.026, 9.789, 9.698], [8.024, 0.262, 13.637], [4.776, 9.741, 16.279], [4.873, 7.029, 16.236], [0.067, 7.557, 13.437], [1.227, 1.757, 12.862], [8.609, 3.764, 12.281], [10.002, 5.279, 18.038], [8.196, 8.527, 13.832]]}, "notes_on_the_results": {"known_limit": "Where our DFT code holds a lanthanide's 4f shell in the core, it uses pslibrary's PAW files with an added f projector. That projector was set by agreement with VASP, so a repeat in VASP isn't wholly independent. "}, "run_times": ["melt and quench of 2 cells with the learned potential PET-MAD, 64 runs (164 atoms): 2,054 to 5,279 s each on 4 vCPUs (AMD EPYC, Intel Xeon).", "r²SCAN relaxation in VASP, 128 runs (164 atoms): 1,186 to 5,922 s each on 16 vCPUs (AMD EPYC, Intel Xeon).", "HSE06 single point in VASP, 4 runs (164 atoms): 1,214 to 2,394 s each on 16 vCPUs (AMD EPYC)."]}